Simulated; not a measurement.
{"formula": "Mn2RhS4", "space_group": "Imma", "property": "electric field gradients and quadrupole couplings", "method": {"name": "r²SCAN", "program": "dft", "known_error": "In our tests on 74 crystals, none a known magnet or with a U, 83 quadrupole couplings lay typically 10% from the measured ones, but small ones can be far off, and in four salts with nearly degenerate d orbitals Fe's Mössbauer splittings were mostly 1.6 to 3 times too large."}, "notes": ["The gradients are for atoms at rest. Vzz is the tensor's principal value of largest size. A coupling is the size of eQVzz/h, for the isotope's tabulated quadrupole moment Q (Stone, IAEA, INDC(NDS)-0833, 2021). A site's number counts its element's sites in the structure's order.", "The remaining notes are on the crystal's structure and ground state.", "Without a U, r²SCAN can turn an insulating sulfide or selenide with moments into a metal, as r²SCAN did GaV₄S₈ in our tests, though most such metals had no gap in HSE06 either.", "r²SCAN can give a metal moments that are too large, or that the real one lacks, and can choose the wrong order."], "caution": "Some of these results are doubtful; see the notes after them.", "values": {"sites": {"Mn1": {"Vzz_1e21_V_per_m2": -1.93, "asymmetry": 0.22, "Vzz_axis": "towards a neighbouring S", "isotope": "55Mn", "quadrupole_coupling_size_MHz": 15.4, "highest_NQR_line_MHz": 4.58}, "Mn2": {"Vzz_1e21_V_per_m2": 1.6, "asymmetry": 0.82, "Vzz_axis": "along b", "isotope": "55Mn", "quadrupole_coupling_size_MHz": 12.7, "highest_NQR_line_MHz": 3.47}, "Rh": {"Vzz_1e21_V_per_m2": 1.58, "asymmetry": 0.6}, "S1": {"Vzz_1e21_V_per_m2": -3.1, "asymmetry": 0.96, "isotope": "33S", "quadrupole_coupling_size_MHz": 5.21, "highest_NQR_line_MHz": 2.98}, "S2": {"Vzz_1e21_V_per_m2": -6.75, "asymmetry": 0.27, "isotope": "33S", "quadrupole_coupling_size_MHz": 11.3, "highest_NQR_line_MHz": 5.73}}}, "structure": {"cell": {"a": 6.963, "b": 7.163, "c": 10.284}, "sites": [["Mn", "4c", 0.25, 0.25, 0.25], ["Mn", "4e", 0, 0.25, 0.6347], ["Rh", "4a", 0, 0, 0], ["S", "8h", 0, 0.0198, 0.2306], ["S", "8i", 0.228, 0.25, 0.0042]], "relaxed_in": "r²SCAN", "starting_structure": "a guess, made by putting other elements into another crystal's structure, and relaxing or resizing it with learned potentials"}, "ground_state": {"method": "r²SCAN", "program": "dft", "energy_above_hull_meV_per_atom": 31, "magnetic_order": "antiferromagnetic"}, "notes_on_the_results": {"notes": ["By Löwdin's projections, Mn1's d orbitals hold 5.34 electrons, and dxy + dx²−y² − (dxz + dyz)/2 − dz² is −0.09, with z along the axis of Vzz; Mn2's d orbitals hold 5.37 electrons, and dxy + dx²−y² − (dxz + dyz)/2 − dz² is +0.04, with z along the axis of Vzz. These counts move charge from anions to cations, so they compare only between sites with like neighbours, and to about 0.03 electron. A positive imbalance makes Vzz more positive, but uneven p orbitals, which aren't counted, often outweigh it.", "At Rh, S1 and S2, a coarser mesh of k-points may change the gradient by up to a quarter, or by 0.04 × 10²¹ V/m² where it is small.", "The gradients are those of the magnetic state, whose order, uneven filling of the orbitals or slight distortion can give a site a gradient or an asymmetry that the structure's symmetry forbids. Where it makes a site's atoms differ, the largest is given. Vzz runs from −6.75 to −6.19 at S2. An NQR line leaves out the hyperfine field of that order, which would split it.", "Where the asymmetry is near 1, Vzz's sign and axis say little."]}, "run_times": {"this_property": ["r²SCAN single point with electric field gradients, 2 runs (14 atoms, spin-polarised): 75 s (7×7×7 k-mesh) and 3.4 min (9×9×9 k-mesh) on 16 vCPUs.", "r²SCAN single point (14 atoms, 400 k-points, spin-polarised): 2.9 min on 16 vCPUs (Intel Xeon).", "Together these used 2.0 vCPU-hours."]}}